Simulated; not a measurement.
{"formula": "KFe3(SO4)2(OH)6", "space_group": "R-3m", "property": "electric field gradients and quadrupole couplings", "method": {"name": "r²SCAN+U (U = 2.5 eV on Fe)", "program": "dft", "known_error": "In our tests on 74 crystals, none a known magnet or with a U, 83 quadrupole couplings lay typically 10% from the measured ones, but small ones can be far off, and in four salts with nearly degenerate d orbitals Fe's Mössbauer splittings were mostly 1.6 to 3 times too large."}, "notes": ["The gradients are for atoms at rest. Vzz is the tensor's principal value of largest size. A coupling is the size of eQVzz/h, for the isotope's tabulated quadrupole moment Q (Stone, IAEA, INDC(NDS)-0833, 2021). A site's number counts its element's sites in the structure's order.", "Our tests had no ²H. Where water or a CH₃, NH₃ or NH₄ group turns, a measured coupling is an average, and can be far smaller.", "The remaining notes are on the crystal's structure and ground state.", "In our tests on oxides, the gap in r²SCAN with a U missed measured ones by 0.5 eV on average, and was about as often too wide as too narrow.", "r²SCAN+U can choose the wrong magnetic order, or give one to a crystal that really has none."], "caution": "Some of these results are doubtful; see the notes after them.", "structure": {"cell": {"a": 7.335, "c": 17.155}, "sites": [["K", "3a", 0, 0, 0], ["Fe", "9d", 0.5, 0, 0.5], ["H", "18h", 0.1366, 0.8634, 0.5552], ["S", "6c", 0, 0, 0.3092], ["O", "6c", 0, 0, 0.3947], ["O", "18h", 0.1103, 0.8897, 0.7199], ["O", "18h", 0.1273, 0.8727, 0.1356]], "relaxed_in": "r²SCAN+U (U = 2.5 eV on Fe)", "starting_structure": "a calculated one from the Materials Project"}, "values": {"sites": {"K": {"Vzz_1e21_V_per_m2": -1.68, "asymmetry": 0.02, "Vzz_axis": "along c", "isotope": "39K", "quadrupole_coupling_size_MHz": 2.45, "highest_NQR_line_MHz": 1.23}, "Fe": {"Vzz_1e21_V_per_m2": 6.82, "asymmetry": 0.26}, "H": {"Vzz_1e21_V_per_m2": 3.82, "asymmetry": 0.06, "isotope": "2H", "quadrupole_coupling_size_MHz": 0.264, "highest_NQR_line_MHz": 0.202}, "S": {"Vzz_1e21_V_per_m2": -1.72, "asymmetry": 0.01, "isotope": "33S", "quadrupole_coupling_size_MHz": 2.88, "highest_NQR_line_MHz": 1.44}, "O1": {"Vzz_1e21_V_per_m2": 13.3, "asymmetry": 0.0, "isotope": "17O", "quadrupole_coupling_size_MHz": 8.25, "highest_NQR_line_MHz": 2.48}, "O2": {"Vzz_1e21_V_per_m2": 13.9, "asymmetry": 0.28, "isotope": "17O", "quadrupole_coupling_size_MHz": 8.6, "highest_NQR_line_MHz": 2.54}, "O3": {"Vzz_1e21_V_per_m2": 10.4, "asymmetry": 0.86, "isotope": "17O", "quadrupole_coupling_size_MHz": 6.46, "highest_NQR_line_MHz": 1.75}}}, "ground_state": {"method": "r²SCAN+U", "program": "dft", "energy_above_hull_meV_per_atom": 0, "magnetic_order": "ferrimagnetic", "kind_of_order_is_decided_in_this_method": false}, "notes_on_the_results": {"notes": ["The gradients are those of the magnetic state, whose order, uneven filling of the orbitals or slight distortion can give a site a gradient or an asymmetry that the structure's symmetry forbids. Where it makes a site's atoms differ, the largest is given. Vzz runs from +6.48 to +6.82 at Fe and from +10.1 to +10.4 at O3. An NQR line leaves out the hyperfine field of that order, which would split it.", "Where the asymmetry is near 1, Vzz's sign and axis say little.", "The remaining notes are on the crystal's structure and ground state.", "Learned potentials relaxed some other structures of this formula and put them higher, and DFT didn't calculate them, so one may still be lower.", "The magnetic order is undecided, since the lowest states are too close to rank with confidence.", "The gap depends on the order: in r²SCAN+U and on the same k-points, another state, with opposed spins and no net moment, has a gap that is 0.34 eV wider.", "A non-collinear magnetic order, of which none was calculated, is likely to be lower.", "In its magnetic order, a distortion shifts atoms by up to 0.01 Å, which is averaged out in the structure that is given."]}, "run_times": {"this_property": ["r²SCAN+U single point with electric field gradients (26 atoms, 6×6×6 k-mesh, spin-polarised): 42 s on 16 vCPUs (AMD EPYC)."]}}